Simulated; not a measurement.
{"formula": "Rb2LiBaBr5", "space_group": "Cmc2_1", "property": "refractive index and optical absorption", "method": {"name": "r²SCAN+rVV10 by independent particles, moved to HSE06's gap, without excitons, local fields, phonons or spin–orbit coupling", "program": "dft", "known_error": "In our tests on 54 crystals with direct gaps over 1.2 eV, it missed the refractive index measured below the gap by 3% on average, while Abbe numbers were about a quarter too high, and absorption near the edge was often only half the measured."}, "notes": ["The onsets rest on HSE06's gap, which is too narrow in such halides, and leave out excitons, which lower a real edge and so take back part of that error. In our tests on five, that gap lay from 1.5 eV under the measured edge of absorption to 0.3 above it.", "Coordinates of k are in the reciprocal axes of the conventional cell.", "The remaining notes are on the crystal's structure and ground state.", "The gap of a halide in r²SCAN+rVV10 is typically 25 to 35% too narrow, by our tests."], "caution": "Some of these results are doubtful; see the notes after them.", "structure": {"cell": {"a": 4.684, "b": 19.211, "c": 13.905}, "sites": [["Rb", "4a", 0, 0.1021, 0], ["Rb", "4a", 0, 0.1297, 0.3443], ["Li", "4a", 0, 0.4644, 0.2726], ["Ba", "4a", 0, 0.1882, 0.6505], ["Br", "4a", 0, 0.0238, 0.6945], ["Br", "4a", 0, 0.2859, 0.9978], ["Br", "4a", 0, 0.3271, 0.3095], ["Br", "4a", 0, 0.3504, 0.6713], ["Br", "4a", 0, 0.4833, 0.9328]], "relaxed_in": "r²SCAN+rVV10", "starting_structure": "a calculated one from the Alexandria database"}, "values": {"refractive_index_at_long_wavelengths": 1.7, "electronic_permittivity": 2.87, "refractive_index_at_589_nm": 1.72, "refractive_index_at_589_nm_by_polarisation": {"along a": 1.73, "along b": 1.73, "along c": 1.71}, "birefringence_at_long_wavelengths": 0.014, "birefringence_at_589_nm": 0.015, "abbe_number": 37, "onset_of_direct_absorption_at_1_per_μm_eV": 5.68, "onset_above_band_gap_eV": 0.23, "onset_of_direct_absorption_at_10_per_μm_eV": 6.28, "direct_absorption_at_589_nm_per_μm": 0, "efficiency_of_an_ideal_solar_cell_0.5_μm_thick_by_direct_absorption_percent": 0.0}, "ground_state": {"method": "r²SCAN+rVV10", "program": "dft", "energy_above_hull_meV_per_atom": 40, "magnetic_order": "none"}, "notes_on_the_results": {"notes": ["Every transition is moved up by 0.75 eV, which makes the least direct gap 5.47 eV, as in HSE06. That is also its band gap, to within 0.02 eV.", "The transition across r²SCAN+rVV10's least direct gap, at the zone-boundary point k = (0, 1, 0), is forbidden or nearly so: its Kane energy 2|p|²/m is under 0.01 eV. The first transition at that point whose mean Kane energy is 1 eV or more lies 0.90 eV higher.", "The polarisations' onsets lie close together: their spread, from where one reaches 1 per μm to where all do, is 0.07 eV.", "Up to 12 eV, the mean ε₂, smoothed by 0.1 eV, has a peak of 4.5 at 8.9 eV.", "Spin–orbit coupling, which is left out, narrows the least direct gap by 0.13 eV, and may move the onsets by as much."]}, "run_times": {"this_property": ["HSE06 single point with band energies (18 atoms, 10 k-points, bands at 4 k-points): 33 s on 16 vCPUs (Intel Xeon).", "r²SCAN+rVV10 single point with independent-particle optics (18 atoms, 24 k-points, 183 bands, k·p interpolation between the k-points): 2.9 min on 4 vCPUs (Intel Xeon).", "r²SCAN+rVV10 single point with independent-particle optics (18 atoms, 24 k-points, 1 k-point for the optics, 67 empty bands): 99 s on 4 vCPUs (Intel Xeon).", "Together these used 27 vCPU-minutes."]}}